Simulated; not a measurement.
{"formula": "CoNb2Se6", "space_group": "C2/m", "property": "band gap", "method": {"name": "HSE06, without phonons or spin–orbit coupling", "program": "dft", "known_error": "In our tests HSE06 left no gap in two magnets that are measured to have one of about 1 eV or more."}, "notes": ["The calculation keeps the crystal's symmetry, so it could miss a gap that needs orbitals or charges to order, or atoms to pair.", "Spin–orbit coupling, which is left out, can open a gap in a partly filled 4d or 5d shell.", "The remaining notes are on the crystal's structure and ground state.", "Without a U, r²SCAN+rVV10 can turn an insulating sulfide or selenide with moments into a metal, as r²SCAN did GaV₄S₈ in our tests, though most such metals had no gap in HSE06 either.", "r²SCAN+rVV10 can give a metal moments that are too large, or that the real one lacks, and can choose the wrong order."], "caution": "The crystal's structure or ground state is in some doubt; see the notes after the results.", "structure": {"cell": {"a": 12.656, "b": 3.387, "c": 10.391, "beta": 118.04}, "sites": [["Co", "2a", 0, 0, 0], ["Nb", "4i", 0.3232, 0, 0.7134], ["Se", "4i", 0.0014, 0, 0.2257], ["Se", "4i", 0.2076, 0, 0.1171], ["Se", "4i", 0.3415, 0, 0.4619]], "relaxed_in": "r²SCAN+rVV10", "starting_structure": "a calculated one from the Alexandria database"}, "values": {"band_gap_eV": 0.0}, "ground_state": {"method": "r²SCAN+rVV10", "program": "dft", "energy_above_hull_meV_per_atom": 60, "band_gap_eV": 0.0, "magnetic_order": "antiferromagnetic", "kind_of_order_is_decided_in_this_method": false}, "notes_on_the_results": {"notes": ["The remaining notes are on the crystal's structure and ground state.", "The magnetic order is undecided, since the lowest states are too close to rank with confidence."]}, "run_times": {"this_property": ["HSE06 single point with band energies, 2 runs (18 atoms, 60 k-points, bands at 8 k-points, spin-polarised): 1.8 to 2.1 min each on 32 vCPUs (AMD EPYC).", "PBEsol+U single point, 4 runs (18 atoms, 10 k-points, spin-polarised): 15 to 20 s each on 4 vCPUs (AMD EPYC), summing to 67 s.", "PBEsol+U search for the lowest filling of the orbitals (18 atoms, 10 k-points, spin-polarised, light settings): 95 s on 4 vCPUs (AMD EPYC).", "Together these used 2.3 vCPU-hours."]}}